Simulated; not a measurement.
{"formula": "Ti3V3Ir2", "space_group": "R32", "property": "plasma frequency and Fermi velocity", "method": {"name": "r²SCAN", "program": "The DFT code and BoltzTraP2 26.3.1", "known_error": "In our tests on 28 metals, its plasma frequencies missed the measured ones by 13% in the median and were mostly too high, most of all in the magnets Fe and FeSn, at 1.7 and 2.6 times the measured."}, "notes": ["BoltzTraP2 interpolated the bands from 264 irreducible k-points. The sums over the Fermi surface are at 300 K, without spin–orbit coupling. The plasma frequency is Drude's, unscreened. All electrons are taken to have one mean free path λ, which isn't calculated. Correlations that make electrons heavier are left out.", "These are the figures of the magnetic order that is given, and can change much with that order."], "caution": "The crystal's structure or ground state is in some doubt; see the notes after the results.", "structure": {"cell": {"a": 6.913, "c": 8.427}, "sites": [["Ti", "9d", 0.7511, 0, 0], ["V", "9e", 0.2498, 0, 0.5], ["Ir", "6c", 0, 0, 0.2533]], "relaxed_in": "r²SCAN", "starting_structure": "a calculated one from the Open Quantum Materials Database"}, "values": {"plasma_frequency_eV": 2.31, "rms_fermi_velocity_1e5_m_per_s": 1.96, "resistivity_times_mean_free_path_1e-16_ohm_m2": 19.7, "lowest_plasma_frequency_eV": 2.26, "highest_plasma_frequency_eV": 2.39, "resistivity_times_mean_free_path_along_best_axis_1e-16_ohm_m2": 18.2, "resistivity_times_mean_free_path_along_worst_axis_1e-16_ohm_m2": 20.4}, "ground_state": {"method": "r²SCAN", "program": "dft", "energy_above_hull_meV_per_atom": 58, "magnetic_order": "antiferromagnetic"}, "notes_on_the_results": {"notes": ["The plasma frequency is 2.26 eV in the ab plane and 2.39 along c, with a root mean square of 2.31. On their own k-mesh, these sums have 0.77 states per eV and atom at the Fermi level.", "The resistivity times λ is 20.4 × 10⁻¹⁶ Ω m² in the ab plane and 18.2 along c, with a harmonic mean of 19.7.", "The remaining notes are on the crystal's structure and ground state.", "Only some starts reach its moments, and DFT often gives such a metal moments that the real one lacks, so this one's may not be real."]}, "run_times": {"this_property": ["r²SCAN single point with band energies, 5 runs (16 atoms, 7×7×7 k-mesh, spin-polarised): from 47 s (bands at 44 k-points) to 2.2 min (bands at 320 k-points) on 16 vCPUs (AMD EPYC), summing to 7.8 min.", "BoltzTraP2, band interpolation and Boltzmann transport, 3 runs (16 atoms, 18 bands): from 5 s (44 irreducible k-points) to 5 s (264 irreducible k-points) on 4 vCPUs (Intel Xeon), summing to 15 s.", "Together these used 2.1 vCPU-hours."]}}